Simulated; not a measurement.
{"formula": "C4H18CaCl2O8", "space_group": "C2/c", "property": "refractive index and optical absorption", "method": {"name": "r²SCAN+rVV10 by independent particles, moved to HSE06's gap, without excitons, local fields, phonons or spin–orbit coupling", "program": "dft", "known_error": "In our tests on 54 crystals with direct gaps over 1.2 eV, it missed the refractive index measured below the gap by 3% on average, while Abbe numbers were about a quarter too high, and absorption near the edge was often only half the measured."}, "notes": ["Local fields would lower the index and the absorption most for light polarised perpendicular to its chains.", "The onsets share the error of HSE06's gap. In our tests on 19 crystals other than halides to which it gave over 6 eV, HSE06 missed the measured gap, mostly an edge of absorption, by 0.65 eV on average, and was usually too narrow.", "The remaining notes are on the crystal's structure and ground state.", "The gap in r²SCAN+rVV10 is typically 20 to 30% too narrow, by our tests."], "values": {"refractive_index_at_long_wavelengths": 1.57, "electronic_permittivity": 2.45, "refractive_index_at_589_nm": 1.58, "refractive_index_at_589_nm_by_polarisation": {"at 19° from a": 1.57, "along b": 1.57, "at 15° from c": 1.6}, "birefringence_at_long_wavelengths": 0.032, "birefringence_at_589_nm": 0.032, "abbe_number": 66, "onset_of_direct_absorption_at_1_per_μm_eV": 7.25, "onset_above_band_gap_eV": 0.33, "onset_of_direct_absorption_at_10_per_μm_eV": 7.78, "direct_absorption_at_589_nm_per_μm": 0, "efficiency_of_an_ideal_solar_cell_0.5_μm_thick_by_direct_absorption_percent": 0.0}, "structure": {"cell": {"a": 12.408, "b": 10.774, "c": 8.918, "beta": 93.53}, "sites": [["Ca", "4e", 0, 0.2337, 0.25], ["H", "8f", 0.0353, 0.4502, 0.6552], ["H", "8f", 0.0572, 0.2906, 0.9262], ["H", "8f", 0.09, 0.0979, 0.5428], ["H", "8f", 0.1095, 0.0207, 0.3982], ["H", "8f", 0.1613, 0.1473, 0.0395], ["H", "8f", 0.1809, 0.3483, 0.5408], ["H", "8f", 0.1885, 0.49, 0.9998], ["H", "8f", 0.2009, 0.3907, 0.2838], ["H", "8f", 0.2273, 0.1863, 0.1822], ["C", "8f", 0.0287, 0.4422, 0.533], ["C", "8f", 0.141, 0.4256, 0.4799], ["O", "8f", 0.0341, 0.3362, 0.0132], ["O", "8f", 0.0838, 0.0999, 0.4339], ["O", "8f", 0.1291, 0.3981, 0.3225], ["O", "8f", 0.1628, 0.1399, 0.1485], ["Cl", "8f", 0.1451, 0.1664, 0.79]], "relaxed_in": "r²SCAN+rVV10", "starting_structure": "a measured one from the Crystallography Open Database"}, "ground_state": {"method": "r²SCAN+rVV10", "program": "dft", "energy_above_hull_meV_per_atom": 95, "magnetic_order": "none"}, "notes_on_the_results": {"notes": ["Every transition is moved up by 1.15 eV, which makes the least direct gap 6.96 eV, as in HSE06. The band gap in HSE06 is 6.92 eV, and without phonons nothing is absorbed between the two.", "The transition across r²SCAN+rVV10's least direct gap, at Γ, is forbidden or nearly so: its Kane energy 2|p|²/m is under 0.01 eV. The first transition at that point whose mean Kane energy is 1 eV or more lies 0.64 eV higher.", "Some polarisation reaches 1 per μm at 7.23 eV, and at 7.38 eV all of them do, a spread of 0.16 eV. The first polarisation lies at 7° from a and the last at 3° from c, 76° apart.", "Up to 14 eV, the mean ε₂, smoothed, has peaks of 2.6 at 10.6 eV and 3.1 at 12.4 eV."]}, "run_times": {"this_property": ["HSE06 single point with band energies (66 atoms, 12 k-points, bands at 3 k-points): 42 s on 16 vCPUs (AMD EPYC).", "r²SCAN+rVV10 single point with independent-particle optics, 2 runs (66 atoms, 32 k-points): 29 s (1 k-point for the optics, 121 empty bands) and 8.7 min (169 empty bands) on 16 vCPUs (AMD EPYC).", "Together these used 2.6 vCPU-hours."]}}